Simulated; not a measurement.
{"formula": "ErSi2", "space_group": "P6/mmm", "property": "relaxed structure and ground state", "method": {"name": "AM05", "program": "VASP 6.6.1", "in_general": "The crystal is relaxed with density functional theory in VASP, a plane-wave PAW code, using AM05, a GGA functional, with spin. DFT starts from a learned potential's guess (PET-MAD or PET-OMat) where that lies near the starting structure, and from the starting structure too where the guess goes far. A few collinear magnetic orders are tried wherever a moment survives, and the relaxation keeps the starting symmetry unless such an order lowers it. All this is at 0 K, for perfectly ordered crystals, without zero-point energy, spin–orbit coupling, a Hubbard U or long-range dispersion forces. VASP gives the energies, forces and stresses, and our own optimiser moves the atoms and the cell, with the stress corrected for the finite cutoff.", "caveats": ["Holding 4f in the core can leave false steps in formation energy against La and Lu, which keep it in the valence. We haven't measured them in AM05. A frozen 4f shell overstates the lanthanides' contraction. In our r²SCAN tests against measured cells, insulators' volumes were typically 2% too large with Pr or Nd and 1 to 2% too small with Dy to Tm, against 0.5% too large with Y, La or Lu.", "The real crystal lacks some of its Si. This is the ideal structure, with none missing.", "Our PAW files hold the 4f electrons of Er in the core, as those of a trivalent ion, so its 4f moments and levels are left out unless a method treats that shell by name."]}, "notes": ["Er is calculated as trivalent, with its 4f electrons held in the core, so their moment and levels are left out.", "Holding 4f in the core can leave false steps in formation energy against La and Lu, which keep it in the valence. We haven't measured them in AM05. A frozen 4f shell overstates the lanthanides' contraction. In our r²SCAN tests against measured cells, insulators' volumes were typically 2% too large with Pr or Nd and 1 to 2% too small with Dy to Tm, against 0.5% too large with Y, La or Lu."], "structure": {"cell": {"a": 4.055, "c": 3.785}, "sites": [["Er", "1a", 0, 0, 0], ["Si", "2d", "1/3", "2/3", 0.5]], "relaxed_in": "AM05", "starting_structure": "a calculated one from the Materials Project", "before_relaxation": {"space_group": "P6/mmm", "cell": {"a": 4.07, "c": 3.862}, "sites": [["Er", "1a", 0, 0, 0], ["Si", "2d", "1/3", "2/3", 0.5]]}}, "values": {"volume_Å3_per_atom": 17.97, "density_g_per_cm3": 6.88, "formation_energy_eV_per_atom": -0.593, "band_gap_eV": 0.0, "magnetic_order_without_4f_moments": "none"}, "notes_on_the_results": {"notes": ["Relaxed ErSi₂: space group P6/mmm, 3 atoms in the primitive cell, 17.97 Å³ per atom, 6.88 g/cm³", "Neighbours: Er has 12 Si at 3.01 Å. Si has 3 Si at 2.34 Å and 6 Er at 3.01 Å. The shortest Er–Er distance is 3.78 Å.", "Formation energy: −0.593 eV per atom, from hcp Er (space group P6_3/mmc) and Si (space group Fd-3m).", "Magnetism: no moments. No lower state came from starting with parallel spins. Er's 4f moment is left out, since its 4f electrons are held in the core.", "Band gap (AM05): none, so it is a metal. The density of states at the Fermi level, averaged over about 0.1 eV, is 0.61 per eV per atom."]}, "run_times": {"this_calculation": ["The learned potential PET-OMat, first guess at the structure, which DFT may not use (3 atoms): 8 s on 4 vCPUs (AMD EPYC).", "VASP, AM05 single point, 3 runs (3 atoms, light settings): from 8 s (5×5×5 k-mesh, spin-polarised) to 21 s (576 k-points, spin-polarised) on 16 vCPUs, summing to 37 s.", "The learned potential PET-OMat, finite-difference Hessian to precondition DFT's relaxation, 2 runs (3 atoms): 12 s each on 4 vCPUs.", "VASP, AM05 relaxation, 2 runs (3 atoms, 3 steps): 28 s (8×8×8 k-mesh) and 33 s (2,366 k-points) on 16 vCPUs (AMD EPYC).", "VASP, AM05 single point with band energies (3 atoms, 1,100 k-points, bands at 188 k-points): 20 s on 16 vCPUs (AMD EPYC).", "Together these used 34 vCPU-minutes."]}}